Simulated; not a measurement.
{"formula": "Na2CoSi4O10", "space_group": "P-1", "property": "electric field gradients and quadrupole couplings", "method": {"name": "r²SCAN+U (U = 2.3 eV on Co)", "program": "dft", "known_error": "In our tests on 74 crystals, none a known magnet or with a U, 83 quadrupole couplings lay typically 10% from the measured ones, but small ones can be far off, and in four salts with nearly degenerate d orbitals Fe's Mössbauer splittings were mostly 1.6 to 3 times too large."}, "notes": ["The gradients are for atoms at rest. Vzz is the tensor's principal value of largest size. A coupling is the size of eQVzz/h, for the isotope's tabulated quadrupole moment Q (Stone, IAEA, INDC(NDS)-0833, 2021). A site's number counts its element's sites in the structure's order.", "The gradients are those of the magnetic state, whose order, uneven filling of the orbitals or slight distortion can give a site a gradient or an asymmetry that the structure's symmetry forbids. Where it makes a site's atoms differ, the largest is given. An NQR line leaves out the hyperfine field of that order, which would split it.", "The remaining notes are on the crystal's structure and ground state.", "In our tests on oxides, the gap in r²SCAN with a U missed measured ones by 0.5 eV on average, and was about as often too wide as too narrow.", "r²SCAN+U can choose the wrong magnetic order, or give one to a crystal that really has none."], "caution": "Some of these results are doubtful; see the notes after them.", "structure": {"cell": {"a": 6.948, "b": 7.682, "c": 9.789, "alpha": 101.34, "beta": 102.72, "gamma": 115.47}, "sites": [["Na", "2i", 0.1602, 0.258, 0.478], ["Na", "2i", 0.2366, 0.7742, 0.9213], ["Co", "2i", 0.2554, 0.1919, 0.0788], ["Si", "2i", 0.1087, 0.8638, 0.2404], ["Si", "2i", 0.262, 0.5637, 0.305], ["Si", "2i", 0.3098, 0.1192, 0.7464], ["Si", "2i", 0.4066, 0.7864, 0.6391], ["O", "2i", 0.0675, 0.8937, 0.0823], ["O", "2i", 0.0741, 0.125, 0.6822], ["O", "2i", 0.0963, 0.6445, 0.2296], ["O", "2i", 0.1549, 0.3265, 0.2268], ["O", "2i", 0.2475, 0.895, 0.6378], ["O", "2i", 0.2854, 0.5996, 0.4808], ["O", "2i", 0.3503, 0.046, 0.3647], ["O", "2i", 0.3869, 0.1427, 0.9162], ["O", "2i", 0.4346, 0.7091, 0.7758], ["O", "2i", 0.4844, 0.2949, 0.6959]], "relaxed_in": "r²SCAN+U (U = 2.3 eV on Co)", "starting_structure": "a calculated one from the Materials Project"}, "values": {"sites": {"Na1": {"Vzz_1e21_V_per_m2": 0.61, "asymmetry": 0.8, "Vzz_axis": "at 71° to its shortest bond (to O)", "isotope": "23Na", "quadrupole_coupling_size_MHz": 1.54, "highest_NQR_line_MHz": 0.848}, "Na2": {"Vzz_1e21_V_per_m2": -1.74, "asymmetry": 0.65, "Vzz_axis": "at 22° to its shortest bond (to O)", "isotope": "23Na", "quadrupole_coupling_size_MHz": 4.39, "highest_NQR_line_MHz": 2.34}, "Co": {"Vzz_1e21_V_per_m2": -7.21, "asymmetry": 0.93, "isotope": "59Co", "quadrupole_coupling_size_MHz": 73.2, "highest_NQR_line_MHz": 14.2}, "Si1": {"Vzz_1e21_V_per_m2": -2.79, "asymmetry": 0.29}, "Si2": {"Vzz_1e21_V_per_m2": -3.86, "asymmetry": 0.1}, "Si3": {"Vzz_1e21_V_per_m2": -3.75, "asymmetry": 0.12}, "Si4": {"Vzz_1e21_V_per_m2": -3.78, "asymmetry": 0.19}, "O1": {"Vzz_1e21_V_per_m2": 4.11, "asymmetry": 0.98, "isotope": "17O", "quadrupole_coupling_size_MHz": 2.54, "highest_NQR_line_MHz": 0.675}, "O2": {"Vzz_1e21_V_per_m2": 7.25, "asymmetry": 0.48, "isotope": "17O", "quadrupole_coupling_size_MHz": 4.49, "highest_NQR_line_MHz": 1.29}, "O3": {"Vzz_1e21_V_per_m2": 8.14, "asymmetry": 0.3, "isotope": "17O", "quadrupole_coupling_size_MHz": 5.04, "highest_NQR_line_MHz": 1.49}, "O4": {"Vzz_1e21_V_per_m2": 4.41, "asymmetry": 0.69, "isotope": "17O", "quadrupole_coupling_size_MHz": 2.73, "highest_NQR_line_MHz": 0.761}, "O5": {"Vzz_1e21_V_per_m2": 7.56, "asymmetry": 0.68, "isotope": "17O", "quadrupole_coupling_size_MHz": 4.68, "highest_NQR_line_MHz": 1.31}, "O6": {"Vzz_1e21_V_per_m2": 8.02, "asymmetry": 0.25, "isotope": "17O", "quadrupole_coupling_size_MHz": 4.96, "highest_NQR_line_MHz": 1.47}, "O7": {"Vzz_1e21_V_per_m2": 7.83, "asymmetry": 0.32, "isotope": "17O", "quadrupole_coupling_size_MHz": 4.85, "highest_NQR_line_MHz": 1.43}, "O8": {"Vzz_1e21_V_per_m2": 4.88, "asymmetry": 0.6, "isotope": "17O", "quadrupole_coupling_size_MHz": 3.02, "highest_NQR_line_MHz": 0.854}, "O9": {"Vzz_1e21_V_per_m2": 4.7, "asymmetry": 0.56, "isotope": "17O", "quadrupole_coupling_size_MHz": 2.91, "highest_NQR_line_MHz": 0.827}, "O10": {"Vzz_1e21_V_per_m2": 8.88, "asymmetry": 0.27, "isotope": "17O", "quadrupole_coupling_size_MHz": 5.49, "highest_NQR_line_MHz": 1.63}}}, "ground_state": {"method": "r²SCAN+U", "program": "dft", "energy_above_hull_meV_per_atom": 0, "magnetic_order": "ferromagnetic", "kind_of_order_is_decided_in_this_method": false}, "notes_on_the_results": {"notes": ["Where the asymmetry is near 1, Vzz's sign and axis say little.", "The remaining notes are on the crystal's structure and ground state.", "The magnetic order is undecided, since the lowest states are too close to rank with confidence.", "The electrons with a U may settle in several states, and this is the lowest that a search found in this cell."]}, "run_times": {"this_property": ["r²SCAN+U single point with electric field gradients (34 atoms, 96 k-points, spin-polarised): 1.9 min on 16 vCPUs (AMD EPYC)."]}}